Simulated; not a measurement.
{"formula": "KPb2Cl5", "space_group": "Pbam", "property": "relaxed structure and ground state", "method": {"name": "revPBE", "program": "dft", "in_general": "The crystal is relaxed with density functional theory in a plane-wave PAW code, using revPBE, a GGA functional, with spin. DFT starts from a learned potential's guess (PET-MAD or PET-OMat) where that lies near the starting structure, and from the starting structure too where the guess goes far. A few collinear magnetic orders are tried wherever a moment survives, and the relaxation keeps the starting symmetry unless such an order lowers it. All this is at 0 K, for perfectly ordered crystals, without zero-point energy, spin–orbit coupling, a Hubbard U or long-range dispersion forces.", "caveats": ["Spin–orbit coupling, which is left out, may narrow this gap. In our tests on 186 insulators with lead, pooled over methods from PBE and r²SCAN to hybrids and G₀W₀, it took 0.3 eV off the gap in the median, and up to 1.4."]}, "structure": {"cell": {"a": 10.193, "b": 12.774, "c": 8.919}, "sites": [["K", "4g", 0.1147, 0.3274, 0], ["Pb", "4e", 0, 0, 0.2374], ["Pb", "4h", 0.078, 0.6601, 0.5], ["Cl", "4f", 0, 0.5, 0.284], ["Cl", "4g", 0.1703, 0.0604, 0], ["Cl", "4h", 0.1623, 0.1017, 0.5], ["Cl", "8i", 0.1227, 0.7938, 0.2334]], "relaxed_in": "revPBE", "starting_structure": "a measured one from the Crystallography Open Database", "before_relaxation": {"space_group": "P2_1/c", "cell": {"a": 8.864, "b": 7.932, "c": 12.491, "beta": 90.15}, "sites": [["K", "4e", 0.0151, 0.0429, 0.3295], ["Pb", "4e", 0.2449, 0.5647, 0.4937], ["Pb", "4e", 0.4946, 0.0137, 0.3264], ["Cl", "4e", 0.0413, 0.1918, 0.0715], ["Cl", "4e", 0.2175, 0.6941, 0.7195], ["Cl", "4e", 0.2555, 0.1471, 0.811], ["Cl", "4e", 0.2728, 0.5306, 0.9873], ["Cl", "4e", 0.466, 0.1545, 0.1011]]}}, "values": {"volume_Å3_per_atom": 36.29, "density_g_per_cm3": 3.61, "formation_energy_eV_per_atom": -1.364, "band_gap_eV": 3.61, "least_direct_gap_eV": 3.61, "magnetic_order": "none"}, "measured": ["The calculation began from the structure of COD 9015965 (Schlüter et al., Neues Jahrbuch für Mineralogie - Abhandlungen Journal of Mineralogy and Geochemistry, 2005, doi:10.1127/0077-7757/2005/0033)."], "notes_on_the_results": {"notes": ["Relaxed KPb₂Cl₅: space group Pbam, 32 atoms in the primitive cell, 36.29 Å³ per atom, 3.61 g/cm³", "The crystal began in space group P2_1/c with 32 atoms in the primitive cell, and ended within 0.03 Å of this higher symmetry.", "Neighbours: K has 8 Cl at 3.42 to 3.70 Å. Pb1 has 6 Cl (2 at 2.84, 2 at 2.92 and 2 at 3.15 Å) [PbCl₆ octahedron, uneven bonds, angles 82 to 99°]. Pb2 has 5 Cl (1 at 2.75, 2 at 2.92 and 2 at 2.96 Å) [PbCl₅ square pyramid]. Cl1, Cl2 and Cl4 have 2 Pb at 2.84 to 2.96 Å (96 to 116° apart) and 2 K at 3.42 to 3.70 Å. Cl3 has 3 Pb (1 at 2.75 and 2 at 3.15 Å).", "DFT ends in this structure both from the starting structure and from a learned potential's guess.", "Formation energy: −1.364 eV per atom, from bcc K (space group Im-3m), fcc Pb (space group Fm-3m) and Cl₂ molecules.", "Magnetism: no moments survive from a start with parallel spins.", "Band gap (revPBE): 3.61 eV, direct, at the zone-boundary point k = (0, 0, 0.5). The valence bands are as high at a point near k = (0.28, 0, 0.5), to within 0.01 eV. Spin–orbit coupling, which is left out, may narrow this gap. In our tests on 186 insulators with lead, pooled over methods from PBE and r²SCAN to hybrids and G₀W₀, it took 0.3 eV off the gap in the median, and up to 1.4. Here k is in the reciprocal axes of the conventional cell."]}, "run_times": {"this_calculation": ["The learned potential PET-MAD, first guess at the structure, which DFT may not use (32 atoms): 14 s on 4 vCPUs (AMD EPYC).", "revPBE single point, 2 runs (32 atoms, 12 k-points, spin-polarised): 99 s to 2.2 min each on 4 vCPUs (Intel Xeon).", "revPBE relaxation, 5 runs (32 atoms): from 33 s (8 k-points, 6 steps) to 2.4 min (12 k-points, 23 steps) on 16 vCPUs, summing to 5.5 min.", "revPBE single point with band energies, 2 runs (32 atoms, 12 k-points): 29 s (bands at 54 k-points) and 32 s (bands at 57 k-points) on 16 vCPUs (AMD EPYC).", "Together these used 2.0 vCPU-hours."]}}